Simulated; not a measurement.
{"formula": "HgZnTe2", "space_group": "Pmc2_1", "property": "surface energy and band edges", "of": {"face": "(1 0 0)", "terminations": ["ZnTe, with HgTe at 2.21 Å beneath it as cut", "HgTe, with ZnTe at 2.21 Å beneath it as cut"]}, "method": {"name": "r²SCAN+rVV10 on a slab, with HSE06 for the band edges that are marked so", "program": "dft", "known_error": "In our tests on ten faces, ionisation energies were on average 0.4 eV off in HSE06 and 0.8 in r²SCAN, and up to 1.1 and 1.7 too low (MgO), and seven faces' affinities 0.3 and 0.4 eV off on average, and up to 0.9 and 1.2; the surface energy is untested."}, "notes": ["The cut breaks 3.5 Hg–Te (2.82 Å) and 3.5 Zn–Te (2.65 Å) bonds per nm², for the two new faces together.", "The slab's two sides differ, so its energy and stress are their means, and any pair of numbers is in the order of the terminations.", "The slab is bare and stoichiometric. A learned potential (PET-OMat) chose its cut and starting positions, from which r²SCAN+rVV10 relaxed it, with its middle held. A reconstruction may have been missed.", "The remaining notes are on the crystal's structure and ground state.", "The ground state's two gaps alone don't show whether spin–orbit coupling has inverted the bands.", "Without spin–orbit coupling, a narrow gap in r²SCAN+rVV10 of a compound of Sb, Te, Hg or Tl can be too wide as well as too narrow.", "With spin–orbit coupling a gap in r²SCAN+rVV10 is usually too narrow, unless the bands are inverted, so it needn't be nearer the real one than the gap without."], "caution": "Some of these results are doubtful; see the notes after them.", "structure": {"cell": {"a": 4.421, "b": 7.71, "c": 7.327}, "sites": [["Hg", "2a", 0, 0.1731, 0], ["Zn", "2b", 0.5, 0.3364, 0.4907], ["Te", "2a", 0, 0.1769, 0.3834], ["Te", "2b", 0.5, 0.3497, 0.8512]], "relaxed_in": "r²SCAN+rVV10", "starting_structure": "a calculated one from the Alexandria database", "slab": {"atoms": 40, "thickness_A": 22.1, "surface_cell": {"a": 7.33, "b": 7.71, "gamma": 90.0}}}, "values": {"mean_surface_energy_J_per_m2": 0.29, "ionisation_energy_eV": [5.1, 5.02], "electron_affinity_eV": [4.54, 4.47], "ionisation_energy_hse06_eV": [5.33, 5.25], "electron_affinity_hse06_eV": [4.33, 4.25], "mean_tensile_surface_stress_averaged_over_directions_N_per_m": 0.3, "outer_atoms_move_out_from_slab_middle_A": [{"Zn": -0.59, "Te": 0.28}, {"Hg": -0.56, "Te": 0.11}]}, "ground_state": {"method": "r²SCAN+rVV10", "program": "dft", "energy_above_hull_meV_per_atom": 13, "magnetic_order": "none"}, "notes_on_the_results": {"notes": ["The values leave out spin–orbit coupling, which takes the crystal's gap from 0.55 to 0.33 eV, and can move both band edges. If it inverts the bands, the real face may have states that cross the gap.", "The remaining notes are on the crystal's structure and ground state.", "Another structure of this formula, one built by analogy in space group I-42d, lies 10 meV per atom below the crystal."]}, "run_times": {"this_property": ["The learned potential PET-OMat, first guess at the structure, which DFT may not use (8 atoms): 9 s on 4 vCPUs (Intel Xeon).", "The learned potential PET-OMat, screening and relaxations of candidate slabs, 3 runs (at most 128 atoms): from 28 s (1 face) to 3.6 min (13 faces) on 16 vCPUs (AMD EPYC), summing to 4.8 min.", "r²SCAN+rVV10 relaxation in a fixed cell, 8 runs (cell with vacuum): from 22 s (24 atoms, 20 k-points, 4 steps) to 85 s (24 atoms, 20 k-points, 7 steps) on 16 vCPUs, summing to 7.5 min.", "r²SCAN+rVV10 single point, 8 runs: from 26 s (8 atoms, 140 k-points) to 54 s (16 atoms, 28 k-points, cell with vacuum) on 4 vCPUs (Intel Xeon), summing to 5.0 min.", "r²SCAN+rVV10 single point, 8 runs (cell with vacuum): from 23 s (24 atoms, 16 k-points) to 1.7 min (40 atoms, 16 k-points) on 16 vCPUs (Intel Xeon), summing to 6.8 min.", "r²SCAN+rVV10 single point with band energies, 4 runs (cell with vacuum): from 93 s (24 atoms, 28 k-points, bands at 26 k-points) to 3.1 min (40 atoms, 16 k-points, bands at 16 k-points) on 16 vCPUs (Intel Xeon), summing to 8.4 min.", "r²SCAN+rVV10 single point with band energies, 2 runs (8 atoms, bands at 1 k-point): 13 s (72 k-points) and 17 s (108 k-points) on 4 vCPUs (Intel Xeon).", "HSE06 single point, 5 runs: from 49 s (24 atoms, 6 k-points, cell with vacuum) to 5.3 min (24 atoms, 9 k-points, cell with vacuum) on 16 vCPUs, summing to 9.7 min.", "Together these used 10 vCPU-hours.", "These runs were for 4 cuts of its faces together."]}}